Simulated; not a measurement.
{"formula": "Ba2GeSi3", "space_group": "Fmmm", "property": "plasma frequency and Fermi velocity", "method": {"name": "r²SCAN", "program": "The DFT code and BoltzTraP2 26.3.1", "known_error": "In our tests on 28 metals, its plasma frequencies missed the measured ones by 13% in the median and were mostly too high, most of all in the magnets Fe and FeSn, at 1.7 and 2.6 times the measured."}, "notes": ["BoltzTraP2 interpolated the bands from 760 irreducible k-points. The sums over the Fermi surface are at 300 K, without spin–orbit coupling. The plasma frequency is Drude's, unscreened. All electrons are taken to have one mean free path λ, which isn't calculated. Correlations that make electrons heavier are left out."], "values": {"plasma_frequency_eV": 4.17, "rms_fermi_velocity_1e5_m_per_s": 5.78, "resistivity_times_mean_free_path_1e-16_ohm_m2": 17.5, "lowest_plasma_frequency_eV": 2.19, "highest_plasma_frequency_eV": 5.43, "resistivity_times_mean_free_path_along_best_axis_1e-16_ohm_m2": 11.2, "resistivity_times_mean_free_path_along_worst_axis_1e-16_ohm_m2": 52.6}, "structure": {"cell": {"a": 8.762, "b": 10.07, "c": 14.302}, "sites": [["Ba", "8f", 0.25, 0.25, 0.25], ["Ba", "8h", 0, 0.2485, 0], ["Ge", "8i", 0, 0, 0.165], ["Si", "8i", 0, 0, 0.3387], ["Si", "16n", 0.2397, 0, 0.4167]], "relaxed_in": "r²SCAN", "starting_structure": "a calculated one from the Alexandria database"}, "ground_state": {"method": "r²SCAN", "program": "dft", "energy_above_hull_meV_per_atom": 81, "magnetic_order": "none"}, "notes_on_the_results": {"notes": ["The plasma frequency is 5.43 eV along a, 4.21 along c and 2.19 along b, with a root mean square of 4.17. On their own k-mesh, these sums have 0.52 states per eV and atom at the Fermi level.", "The resistivity times λ is 11.2 × 10⁻¹⁶ Ω m² along a, 15.9 along c and 52.6 along b, with a harmonic mean of 17.5."]}, "run_times": {"this_property": ["r²SCAN single point with band energies, 7 runs (12 atoms, 144 k-points): from 10 s (bands at 48 k-points) to 33 s (bands at 760 k-points) on 16 vCPUs (AMD EPYC), summing to 2.3 min.", "BoltzTraP2, band interpolation and Boltzmann transport, 4 runs (12 atoms, 7 bands): from 8 s (48 irreducible k-points) to 14 s (760 irreducible k-points) on 4 vCPUs (Intel Xeon), summing to 42 s.", "Together these used 40 vCPU-minutes."]}}